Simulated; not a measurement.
{"formula": "BaMg9Rh2", "space_group": "I4_1/amd", "property": "relaxed structure and formation energy", "method": {"name": "r²SCAN", "program": "dft", "known_error": "On alloys and other crystals with few anions or none in our tests, it missed measured formation enthalpies by 0.05 eV per atom and volumes by 1.5% on average. Its competing phases and elements may have used any of our builds. Put on one zero, their energies agreed within 0.13 meV per atom in nine of ten, but about one magnetic run in fifty ended in another state."}, "notes": ["A learned potential took the relaxation's first steps, and DFT finished it. No distortion of lower symmetry was looked for, except any that an order of spins or orbitals brings, so the crystal may be unstable against one.", "The hull is built from a list of measured and predicted phases of these elements, in the same method. Most of those were relaxed by a learned potential and then loosely by DFT, which in a few left the potential's cell as it was.", "In our tests the cohesive energies of 22 transition metals missed by 0.4 eV per atom on average, and a compound carries its elements' errors in proportion.", "The states at the Fermi level are averaged over about 0.1 eV.", "A label such as Mg1 counts that element's sites, in the structure's order.", "The formation energy is relative to bcc Ba, hcp Mg and fcc Rh.", "Our list of phases has no other structure of this formula, so none was compared."], "structure": {"origin_choice": 2, "cell": {"a": 11.717, "c": 7.789}, "sites": [["Ba", "4a", 0, 0.75, 0.125], ["Mg", "4b", 0, 0.25, 0.375], ["Mg", "32i", 0.1237, 0.0519, 0.2032], ["Rh", "8d", 0, 0, 0.5]], "relaxed_in": "r²SCAN", "before_relaxation": {"source": "a calculated one from the Alexandria database", "space_group": "I4_1/amd", "origin_choice": 2, "cell": {"a": 11.742, "c": 7.826}, "sites": [["Ba", "4a", 0, 0.75, 0.125], ["Mg", "4b", 0, 0.25, 0.375], ["Mg", "32i", 0.1235, 0.0515, 0.2018], ["Rh", "8d", 0, 0, 0.5]]}}, "values": {"formation_energy_eV_per_atom": -0.246, "energy_above_hull_meV_per_atom": 14, "cohesive_energy_eV_per_atom": 2.61, "band_gap_eV": 0.0, "states_at_fermi_level_per_eV_per_atom": 0.5, "unenhanced_sommerfeld_coefficient_mJ_per_K2_per_mol_of_atoms": 1.18, "density_g_per_cm3": 3.49, "volume_Å3_per_atom": 22.28, "magnetic_order": "none", "dimensions_of_bonding": 3, "is_polar": false, "nearest_neighbours_Å": {"Mg–Rh": 2.78, "Mg–Mg": 2.9, "Ba–Mg": 3.74}, "neighbours": {"Ba": "18 Mg (8 at 3.74, 8 at 3.87 and 2 at 3.89 Å) and 4 Rh at 4.14 Å", "Mg1": "8 Mg at 3.05 Å, 4 Rh at 3.09 Å and 2 Ba at 3.89 Å", "Mg2": "2 Rh at 2.78 and 2.80 Å, 8 Mg at 2.90 to 3.39 Å and 2 Ba at 3.74 and 3.87 Å [distorted icosahedron]", "Rh": "10 Mg (4 at 2.78, 4 at 2.80 and 2 at 3.09 Å) and 2 Ba at 4.14 Å"}, "lowest_mixture_of_other_formulas": [{"formula": "Mg44Rh7", "space_group": "F-43m", "share_of_atoms": 0.425, "formation_energy_eV_per_atom": -0.228, "structure_is_from": "the Materials Project"}, {"formula": "Mg2Rh", "space_group": "I4/mmm", "share_of_atoms": 0.325, "formation_energy_eV_per_atom": -0.429, "structure_is_from": "the Materials Project"}, {"formula": "BaMg2", "space_group": "P6_3/mmc", "share_of_atoms": 0.25, "formation_energy_eV_per_atom": -0.097, "structure_is_from": "the Materials Project"}], "energy_above_that_mixture_meV_per_atom": 14}, "notes_on_the_results": {"notes": ["The relaxed crystal is itself among the listed phases, one from Alexandria.", "No lower state came from starting with parallel or opposed spins."]}, "run_times": {"relaxation_and_ground_state": ["The learned potential PET-MAD, first guess at the structure, which DFT may not use (24 atoms): 17 s on 4 vCPUs (AMD EPYC).", "r²SCAN single point, 3 runs (24 atoms): from 18 s (96 k-points, light settings) to 24 s (3×3×3 k-mesh, spin-polarised) on 4 vCPUs (AMD EPYC), summing to 61 s.", "r²SCAN single point, 8 runs: from 8 s (24 atoms, 81 k-points, spin-polarised, light settings) to 41 s (48 atoms, 48 k-points, spin-polarised, light settings) on 16 vCPUs, summing to 3.0 min.", "r²SCAN relaxation (24 atoms, 96 k-points, 5 steps): 11 s on 16 vCPUs (AMD EPYC).", "r²SCAN single point with band energies (24 atoms, 96 k-points, bands at 51 k-points): 17 s on 16 vCPUs (AMD EPYC).", "Together these used 60 vCPU-minutes."]}}